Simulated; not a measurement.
{"formula": "FeS2", "space_group": "Pa-3", "property": "the elastic constants, and the bulk, shear and Young's moduli", "method": {"name": "small strains, starting from the crystal as relaxed in PBE+D3", "program": "our DFT code", "run_in": "PBE+D3", "as_run": ["Our DFT code strained the relaxed crystal, in PBE+D3."], "in_general": "The cell is strained slightly along each independent direction, its atoms are relaxed, and the elastic constants are read from the stresses, in the ground state's own method and magnetic order. The moduli are Hill's means for a dense polycrystal at 0 K. They say how a perfect crystal gives at first, and nothing of when it yields or breaks. Our DFT code, VASP or ABINIT gives the forces and stresses, and our own scripts fit the constants to them. Outside our DFT code they also relax the atoms, and they correct VASP's stress for its cutoff."}, "notes": ["Our DFT code strained the relaxed crystal, in PBE+D3."], "structure": {"cell": {"a": 5.347}, "sites": [["Fe", "4a", 0, 0, 0], ["S", "8c", 0.3824, 0.3824, 0.3824]], "relaxed_in": "PBE+D3", "starting_structure": "a measured one from the Crystallography Open Database"}, "values": {"bulk_modulus_in_GPa": 171, "shear_modulus_in_GPa": 148, "Young's_modulus_in_GPa": 345}, "notes_on_the_results": {"notes": ["Elastic constants in GPa (atoms relaxed under strains of about 1%): C₁₁ = 437, C₁₂ = 38.4, C₄₄ = 121.", "A polycrystal, by Hill's mean: bulk modulus 171 GPa, shear modulus 148 GPa, Young's modulus 345 GPa, Poisson's ratio 0.16."]}, "run_times": {"this_calculation": ["Our DFT code, PBE+D3 relaxation in a fixed cell for the elastic constants, 2 runs (12 atoms, 13×13×13 k-mesh, 4 steps): 2.4 min each on 16 vCPUs (Intel Xeon)."]}}